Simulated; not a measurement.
{"formula": "Cs2Zr(IO3)6", "space_group": "R-3", "property": "effective masses", "method": {"name": "r²SCAN without spin–orbit coupling or phonons, as the bare bands' conductivity masses, averaged over each edge's carriers at 300 K", "program": "The DFT code and BoltzTraP2 26.3.1"}, "notes": ["A carrier's mass is the harmonic mean over directions.", "The distance to the next band is the least at one k-point, among the states within 0.1 eV of the edge.", "Spin–orbit coupling on its heavy atoms can change the masses markedly.", "Coordinates of k are in the reciprocal axes of the conventional cell.", "The remaining notes are on the crystal's structure and ground state.", "The gap in r²SCAN is typically 20 to 30% too narrow, by our tests."], "caution": "Some of these results are doubtful; see the notes after them.", "structure": {"cell": {"a": 11.858, "c": 11.83}, "sites": [["Cs", "6c", 0, 0, 0.3377], ["Zr", "3a", 0, 0, 0], ["I", "18f", 0.0187, 0.398, 0.7788], ["O", "18f", 0.0371, 0.1537, 0.1076], ["O", "18f", 0.0362, 0.5793, 0.3574], ["O", "18f", 0.0601, 0.5416, 0.1297]], "relaxed_in": "r²SCAN", "starting_structure": "a measured one from the Crystallography Open Database"}, "values": {"electron_mass_mₑ": 3.0, "electron_masses_by_direction_mₑ": {"in the ab plane": 3.1, "along c": 2.8}, "electron_density_of_states_mass_mₑ": 4.9, "effective_density_of_conduction_states_at_300_K_per_cm3": 2.7e+20, "conduction_bottom_at": "near k = (0.03, 0.88, 0.5)", "distance_to_the_next_conduction_band_eV": 0.05, "hole_mass_mₑ": 3.3, "hole_masses_by_direction_mₑ": {"in the ab plane": 4.3, "along c": 2.2}, "hole_density_of_states_mass_mₑ": 3.3, "effective_density_of_valence_states_at_300_K_per_cm3": 1.5e+20, "valence_top_at": "Γ", "distance_to_the_next_valence_band_eV": 0.16}, "ground_state": {"method": "r²SCAN", "program": "dft", "energy_above_hull_meV_per_atom": 0, "magnetic_order": "none"}, "notes_on_the_results": {"on_the_method": {"known_error": "We have no test on bands as narrow as its electrons' and holes', whose masses depend strongly on the functional, and whose real carriers often hop as small polarons."}}, "run_times": {"this_property": ["r²SCAN single point with band energies, 5 runs (27 atoms, 3×3×3 k-mesh): from 11 s (bands at 26 k-points) to 44 s (bands at 320 k-points) on 16 vCPUs (AMD EPYC), summing to 2.6 min.", "r²SCAN single point with band energies (27 atoms, 3×3×3 k-mesh, bands at 1 k-point): 13 s on 4 vCPUs (AMD EPYC).", "BoltzTraP2, band interpolation and Boltzmann transport (27 atoms, 9 bands, 442 irreducible k-points): 5 s on 4 vCPUs (AMD EPYC).", "Together these used 43 vCPU-minutes."]}}